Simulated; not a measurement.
{"formula": "CsLi2(OH)3", "space_group": "P2_1/m", "property": "orbital make-up of the electronic states", "method": {"name": "r²SCAN, with Löwdin's projections of the states", "program": "our DFT code", "known_error": "In our tests on 61 crystals, our DFT code and VASP agreed within 0.05 eV on a centre and 1 point on a share nine times in ten, but another choice of orbitals often changes a share by 10 to 60% of itself, and typically moves a centre by 0.1 eV, or by 0.3 for an early metal's d and 0.7 for a metal's p."}, "notes": ["Our DFT code projects the states on free atoms' orbitals, made orthogonal by Löwdin's method, and our own script averages over energy, so counts and shares are approximate.", "A shell's centre is the mean energy of the middle 80% of its filled states, over all its element's atoms, and its marks are the means around their 10% and 90% points. Its count includes its share of the bonds, so a formally empty shell has one too.", "What a shell has below the lowest energy that is counted, as in the 2s bands of N, O and F, is left out, so its count can be short.", "Energies are from the valence-band top, and states are counted down to −12 eV, or −17 for Cs 5p. A shell may have gaps between its marks, so its centre is a mean and needn't be a level. Weight in a distant band can pull a mark far out, and the centre too.", "The shares of the highest filled and the lowest empty state are means over any states that are degenerate with them. Those within 0.3 eV can differ, since a flatter band nearby can outweigh that state.", "The empty d shell of Cs isn't projected on, so the other atoms' shares take in part of that weight.", "These states are calculated without spin–orbit coupling, which would split Cs 5p.", "The remaining notes are on the crystal's structure and ground state.", "The gap in r²SCAN is typically 20 to 30% too narrow, by our tests."], "caution": "Some of these results are doubtful; see the notes after them.", "values": {"filled_shells": {"Cs 5p": {"electrons_per_atom": 5.9, "centre_eV": -6.46, "lower_mark_eV": -6.7, "upper_mark_eV": -5.4}, "O 2p": {"electrons_per_atom": 5.2, "centre_eV": -1.57, "lower_mark_eV": -4.7, "upper_mark_eV": -0.2}, "H 1s": {"electrons_per_atom": 0.3, "centre_eV": -4.52, "lower_mark_eV": -6.0, "upper_mark_eV": -3.8}}, "shares_within_0.3_eV_of_the_valence_band_top_percent": {"O 2p": 95, "the rest": 4}, "shares_within_0.3_eV_of_the_conduction_band_bottom_percent": {"H 1s": 11, "O 2p": 6, "the rest": 83}, "shares_of_the_highest_filled_state_percent": {"O 2p": 97, "the rest": 3}, "shares_of_the_lowest_empty_state_percent": {"H 1s": 10, "O 2p": 4, "the rest": 86}}, "structure": {"cell": {"a": 6.321, "b": 5.291, "c": 6.354, "beta": 106.16}, "sites": [["Cs", "2e", 0.1563, 0.25, 0.2747], ["Li", "4f", 0.3497, 0.0035, 0.8156], ["O", "2e", 0.1182, 0.25, 0.7881], ["O", "2e", 0.5977, 0.25, 0.9295], ["O", "2e", 0.6838, 0.25, 0.4093], ["H", "2e", -0.0066, 0.25, 0.6592], ["H", "2e", 0.6219, 0.25, 0.5312], ["H", "2e", 0.7307, 0.25, 0.8842]], "relaxed_in": "r²SCAN", "starting_structure": "a calculated one from the Materials Project"}, "ground_state": {"method": "r²SCAN", "program": "our DFT code", "energy_above_hull_meV_per_atom": 0, "magnetic_order": "none"}, "notes_on_the_results": {"notes": ["The highest energy at which Cs 5p holds most of the states is −6.17 eV, and the next band begins 0.90 eV above that.", "The rest of the states lies in shells that aren't named, such as most elements' outer s, or in no orbital, as between the atoms. At the conduction-band bottom it is so large that the named shells are a poor description. Most metals' empty p shells aren't projected on, so their neighbours' counts and shares take in part of that weight.", "The remaining notes are on the crystal's structure and ground state.", "Learned potentials relaxed some other structures of this formula and put them higher, and DFT didn't calculate them, so one may still be lower."]}, "run_times": {"this_property": ["Our DFT code, r²SCAN single point with density of states (18 atoms, 80 k-points, 891-point k-mesh for the density of states): 16 s on 16 vCPUs (AMD EPYC)."]}}